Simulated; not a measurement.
{"formula": "Ba2CoF6", "space_group": "I4/mmm", "property": "surface energy and band edges", "of": {"face": "(1 0 2)", "termination": "0.5 F (out of CoF4), with half a plane of F at 0.95 Å, Ba at 1.11 Å, CoF3.5 (out of CoF4) at 1.83 Å and Ba at 2.55 Å beneath it as cut"}, "method": {"name": "r²SCAN+U (U = 2.3 eV on Co) on a slab", "program": "dft"}, "notes": ["Those differ slightly, which adds to the error of any difference between the runs, and can by itself fail a check.", "The cut isn't flat, but goes round some atoms.", "The cut breaks 26.9 Ba–F (2.60 to 3.19 Å) and 2.7 Co–F (2.06 Å) bonds per nm², for the two new faces together.", "In the slab, the orbitals that have a U started from the crystal's own filling. The free atoms were slightly shaken. The outer ions' other fillings weren't searched, and one may lie lower.", "The slab is bare and stoichiometric. A learned potential (PET-OMat) chose its cut and starting positions, from which r²SCAN+U relaxed it, with its middle held.", "The remaining notes are on the crystal's structure and ground state.", "In our tests on five chlorides and bromides, the gap in r²SCAN with a U was up to 1.5 eV too narrow. We have tested no fluoride, whose gap may be several eV too narrow.", "r²SCAN+U can choose the wrong magnetic order, or give one to a crystal that really has none."], "caution": "Some of these results are doubtful; see the notes after them.", "structure": {"cell": {"a": 4.117, "c": 16.07}, "sites": [["Ba", "4e", 0, 0, 0.3491], ["Co", "2a", 0, 0, 0], ["F", "4c", 0, 0.5, 0], ["F", "4d", 0, 0.5, 0.25], ["F", "4e", 0, 0, 0.1221]], "relaxed_in": "r²SCAN+U (U = 2.3 eV on Co)", "starting_structure": "a calculated one from the Materials Project", "slab": {"atoms": 108, "thickness_A": 11.0, "surface_cell": {"a": 8.23, "b": 18.04, "gamma": 89.9}}}, "values": {"surface_energy_J_per_m2": null, "ionisation_energy_eV": null, "electron_affinity_eV": null}, "ground_state": {"method": "r²SCAN+U", "program": "dft", "energy_above_hull_meV_per_atom": 7, "magnetic_order": "antiferromagnetic"}, "notes_on_the_results": {"notes": ["The slab, or the cell that it's set against, may not have kept the crystal's state of spins and orbitals. So its figures are unreliable, and none is given as a value.", "The remaining notes are on the crystal's structure and ground state.", "Another structure of this formula, one built by analogy with a form of Ba₂CuF₆, in space group Cmce, lies 5 meV per atom below the crystal."], "on_the_method": {"known_error": "None applies, since it gives no value."}}, "run_times": {"this_property": ["The learned potential PET-OMat, first guess at the structure, which DFT may not use (18 atoms): 10 s on 4 vCPUs (AMD EPYC).", "The learned potential PET-OMat, screening and relaxations of candidate slabs, 6 runs: from 11 s (at most 96 atoms) to 6.9 min (at most 96 atoms, 9 faces) on 16 vCPUs, summing to 16 min.", "r²SCAN+U relaxation in a fixed cell, 8 runs (spin-polarised): from 45 s (18 atoms, 48 k-points, 7 steps) to 8.2 min (108 atoms, 2 k-points, cell with vacuum, 6 steps) on 16 vCPUs (AMD EPYC), summing to 28 min.", "r²SCAN+U single point, 12 runs (spin-polarised): from 13 s (18 atoms, 63 k-points) to 7.8 min (162 atoms, 6 k-points, cell with vacuum) on 16 vCPUs (AMD EPYC), summing to 30 min.", "r²SCAN+U single point (18 atoms, 48 k-points, spin-polarised): 21 s on 4 vCPUs (AMD EPYC).", "r²SCAN+U single point with band energies, 3 runs (spin-polarised, cell with vacuum): from 3.1 min (54 atoms, 16 k-points, bands at 38 k-points) to 16 min (162 atoms, 6 k-points, bands at 11 k-points) on 16 vCPUs (AMD EPYC), summing to 28 min.", "r²SCAN+U single point with band energies (18 atoms, 24 k-points, bands at 1 k-point, spin-polarised): 16 s on 4 vCPUs (AMD EPYC).", "HSE06 single point with band energies (18 atoms, 24 k-points, bands at 1 k-point, spin-polarised): 32 s on 16 vCPUs (AMD EPYC).", "HSE06 single point (108 atoms, 2 k-points, spin-polarised, cell with vacuum): 6.2 h on 32 vCPUs (Intel Xeon).", "HSE06 single point, with its SCF unconverged, 2 runs (36 atoms, 9 k-points, spin-polarised, cell with vacuum): 4.9 to 7.5 min each on 16 vCPUs (AMD EPYC).", "r²SCAN+U relaxation in a fixed cell, with its SCF unconverged, 2 runs (4 k-points, spin-polarised, cell with vacuum): 7.6 min (54 atoms) and 53 min (90 atoms, 6 steps) on 16 vCPUs (AMD EPYC).", "r²SCAN+U relaxation in a fixed cell, 2 runs (4 k-points, spin-polarised, cell with vacuum): 43 min (54 atoms, 8 steps) and 1.9 h (90 atoms, 11 steps) on 32 vCPUs (AMD EPYC).", "Together these used 328 vCPU-hours.", "These runs were for 4 cuts of its faces together."]}}